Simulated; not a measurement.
{"formula": "Na2CaMnAl2(PO4)2(OH)2F4", "space_group": "P-1", "property": "magnetic ground state among collinear orders", "method": {"name": "r²SCAN+U (U = 1.7 eV on Mn)", "program": "dft", "known_error": "On oxides and halides with a U in our tests, it told rightly whether a magnet has a net moment or is an antiferromagnet in 158 of 184, missed measured ordered moments by 0.3 μB on average, and gave an order to 10 of 11 that really have none. Its competing phases and elements may have used any of our builds. Put on one zero, their energies agreed within 0.13 meV per atom in nine of ten, but about one magnetic run in fifty ended in another state."}, "notes": ["The moments are spins alone, and a site's is that within a sphere whose radius is about 0.4 of its atom's shortest bond.", "In our tests on oxides of divalent Mn or Ni, the gap in r²SCAN with a U was mostly too narrow, by up to 1.8 eV."], "caution": "Some of these results are doubtful; see the notes after them.", "values": {"magnetic_order": "antiferromagnetic", "kind_of_order_is_decided_in_this_method": true, "net_moment_μB_per_formula_unit": 0.0, "site_moments_μB": {"Mn": [4.3, -4.3]}, "list_of_orders": [{"order": "the ground state's order (spins opposed in all of the Mn–Mn pairs at 5.44 Å, all at 6.82 Å and all at 7.14 Å)", "energy_meV_per_magnetic_atom": -1.4}, {"order": "spins opposed in all of the Mn–Mn pairs at 5.44 Å, none at 6.82 Å and all at 7.14 Å", "energy_meV_per_magnetic_atom": -1.4}, {"order": "spins opposed in all of the Mn–Mn pairs at 5.44 Å, none at 6.82 Å and none at 7.14 Å", "energy_meV_per_magnetic_atom": -1.4}, {"order": "spins opposed in all of the Mn–Mn pairs at 5.44 Å, all at 6.82 Å and none at 7.14 Å", "energy_meV_per_magnetic_atom": -1.4}, {"order": "parallel spins", "energy_meV_per_magnetic_atom": 0}]}, "structure": {"cell": {"a": 5.438, "b": 6.825, "c": 7.137, "alpha": 89.68, "beta": 89.41, "gamma": 70.83}, "sites": [["Na", "2i", 0.0309, 0.4553, 0.7392], ["Ca", "1a", 0, 0, 0], ["Mn", "1b", 0, 0, 0.5], ["Al", "1e", 0.5, 0.5, 0], ["Al", "1h", 0.5, 0.5, 0.5], ["H", "2i", 0.4583, 0.7356, 0.2499], ["P", "2i", 0.4632, 0.1318, 0.2592], ["O", "2i", 0.2519, 0.0145, 0.7282], ["O", "2i", 0.2696, 0.0094, 0.2602], ["O", "2i", 0.3927, 0.2826, 0.4249], ["O", "2i", 0.4328, 0.2566, 0.0753], ["O", "2i", 0.4804, 0.416, 0.7511], ["F", "2i", 0.1477, 0.646, 0.9988], ["F", "2i", 0.1545, 0.6649, 0.5107]], "relaxed_in": "r²SCAN+U (U = 1.7 eV on Mn)", "starting_structure": "a calculated one from the Materials Project"}, "ground_state": {"method": "r²SCAN+U", "program": "dft", "energy_above_hull_meV_per_atom": 0}, "notes_on_the_results": {"notes": ["By their coarse meshes of k-points, the list's energies can be several meV off.", "Spins are opposed in all of the Mn–Mn pairs at 5.44 Å and in all at 6.82 Å. The spins form alternating (111) layers, 4.0 Å apart.", "This is the lowest state found from eight collinear starts. The list's distances and energies, per Mn, are from rougher runs with fewer k-points, on the structure relaxed from parallel spins. With the full k-points, and relaxed only where that promised a gain, this state lies 1.4 meV per Mn below parallel spins. Relaxing this order promised next to no gain, so its structure is the one to which the parallel start relaxed. The list leaves out further states, from 0.0 up."]}}